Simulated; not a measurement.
{"step": "CCCC* → 2 C2*", "face": "TaSi₂(10-12)", "about": "Part of a survey of atoms and small clusters of C, B, Si and P, some with N or O, which a precursor or co-reactant might leave in the thermal atomic layer deposition of TaSi2 on itself. The slab was cut from the crystal at rev-vdW-DF2's lattice (a = 4.800, c = 6.586 Å), and is 7.6 Å thick, with its lowest 52% of atoms held and Si outermost. In rev-vdW-DF2 it had the lowest surface energy of 24 endings of 6 low-index faces that aren't polar, each in its smallest cell, at chemical potentials midway between those of the film's equilibria with its two neighbouring solids. In rev-vdW-DF2's tests of this slab with Cl, CO and an adatom, a finer k-mesh than the energies' moved an energy of adsorption by up to 0.009 eV (0.6%), a wider cell (where the site was the same) by 0.01 eV (0.7%), and more held layers by 0.06 eV (3.8%), where the percentages are of those energies' mean size.", "method": "Plane-wave PAW DFT in our DFT code. rev-vdW-DF2 made the structures and vibrations, from starts that learned potentials proposed, and r²SCAN+rVV10, optB88-vdW and RPBE are single points on those structures. optB88-vdW is close kin to rev-vdW-DF2, so their agreement shows little, and RPBE has no dispersion, so it binds large fragments too weakly. A star marks what is adsorbed. Each fragment is alone in its cell on a clean face, where a film that grows is crowded and rough. Energies are electronic, with no zero-point energy unless they say so. The slab is Ta27Si60, with its lowest 45 atoms held, in a cell of 1.53 nm² by 22.5 Å, with a dipole correction. Its k-mesh is 2×2 shifted for structures and 3×3 shifted for energies, which are extrapolated from a Gaussian smearing of 0.2 eV. Each energy had a search for lower electronic states. rev-vdW-DF2's also tested for a magnet, and the other methods have spin only where it found one. Wavenumbers are with the slab held still, so by the reduced mass the stretch of a bond to one of its atoms is too low, by up to about half where that atom is much the lighter. Reactants and products are each at their lowest found, and apart, from runs that aren't among those timed here. Atoms count as bonded within 1.22 times the sum of their covalent radii plus 0.1 Å, and hollows of different stacking aren't told apart.", "search": "The learned potential PET-MAD began 18 scans and 40 guesses with the bonds half made, and refined the lowest, which it also tried at 24 other places. Another learned potential climbed from 32 copies of the lowest tops. DFT tried 1 of the lowest paths, and a lower one may exist. Moves between sites and conformers are taken to be faster than the step. One calculator jumped between all these structures, which is the likely cause of any warning on its trajectory's energy.", "known_errors": ["Against 15 barriers of small molecules on Ru, Rh, Ir and NiAl, derived from measurements (three are those of functionals that match molecular beams, one of them RPBE), the mean absolute error was 0.41 eV (46% of the mean size) in rev-vdW-DF2, 0.50 (55%) in r²SCAN+rVV10, 0.35 (39%) in optB88-vdW and 0.16 (18%) in RPBE. On average rev-vdW-DF2 put the 7 from the gas 0.56 eV (77%) too low, the 5 splittings on the surface 0.29 eV (31%) too low and the 3 recombinations 0.28 eV (22%) too high. In rev-vdW-DF2, 29 differences between them of over 0.2 eV (0.87 on average) were 58% off, and 86% had the right sign. So rev-vdW-DF2 missed our pass mark (0.2 eV and 25%, with differences under 50% off and 85% right in sign). RPBE met it. Trends between faces are barely tested. No measured case had a halogen, a precursor or a large ligand, or was on Mo or a silicide.", "No measured case had B, Si, P, a bare cluster or a C–C scission, and the error in an energy of formation grows with each atom.", "A random 162 steps were searched again on PET-MAD alone, about three times as hard and from another seed. In rev-vdW-DF2 its top was over 0.1 eV lower (about 14% of a typical barrier) in 24, and that much higher in 11. Only 10 of the lower ones were converged saddles that lead to the products, and those were at most 0.5 eV lower.", "As a test of the program alone, VASP made r²SCAN+rVV10 single points on the same structures for 1099 steps of smaller fragments without spin. Its barriers differed from our DFT code's by a mean 0.004 eV (0.6% of their mean size), and by at most 0.03."], "outcome": "The top is a saddle that was converged on DFT's forces, with a negative curvature along its mode. DFT relaxations from its two sides gave the structures before and after it. Those could stop at 0.05 eV/Å, so either may be a shelf and no true minimum.", "top_above_the_reactants_eV": {"rev-vdW-DF2": 1.43, "r²SCAN+rVV10": 1.54, "optB88-vdW": 1.39, "RPBE": 1.46, "range": "0.15 eV, 10% of their mean size (0.15 eV without RPBE)"}, "reaction_energy_eV": {"rev-vdW-DF2": 0.97, "r²SCAN+rVV10": 1.22, "optB88-vdW": 0.94, "RPBE": 0.87, "range": "0.35 eV, 35% of their mean size (0.28 eV without RPBE)", "signs": "agree"}, "rates": {"about": "By transition-state theory, at kT/h over the highest in free energy of the top and the two sides, with no tunnelling, diffusion or count of equivalent paths. Where two fragments meet, a constant is per site, and is to be multiplied by both coverages. The adsorbate's atoms vibrate harmonically on a rigid slab, with imaginary modes and those under 50 cm⁻¹ raised to that, which understates the entropy of what is loosely bound.", "°C": [200, 300, 400], "forward": {"rev-vdW-DF2_zero_point_change_to_the_top_eV": -0.08, "rev-vdW-DF2_prefactor_over_the_top_at_300_°C_per_s": "1.7e+13", "log10_rate_constant_per_s": {"rev-vdW-DF2": [-1.3, 1.3, 3.2], "r²SCAN+rVV10": [-2.5, 0.4, 2.3], "optB88-vdW": [-0.9, 1.7, 3.5], "RPBE": [-1.6, 1.1, 2.9], "range": [1.6, 1.3, 1.2], "range_without_RPBE": [1.6, 1.3, 1.2]}}, "backward": {"rev-vdW-DF2_zero_point_change_to_the_top_eV": 0.03, "rev-vdW-DF2_prefactor_over_the_top_at_300_°C_per_s": "6.5e+12", "log10_rate_constant_per_s": {"rev-vdW-DF2": [7.6, 8.5, 9.2], "r²SCAN+rVV10": [9.1, 9.7, 10.2], "optB88-vdW": [7.7, 8.6, 9.2], "RPBE": [6.2, 7.4, 8.2], "range": [2.9, 2.3, 2.0], "range_without_RPBE": [1.5, 1.2, 1.0]}}}, "in_rev-vdW-DF2": {"apart": {"CCCC*": "C to 2 Si and 1 Ta (×2); C to 1 Si and 1 Ta; C to 2 Ta", "C2*": "C to 1 Si and 2 Ta; C to 2 Si and 1 Ta"}, "along_the_path": {"before": {"eV_against_the_top_on_the_structures_mesh": -1.41, "parting_C2–C3_Å": 1.48, "bonded": "C to 2 Si and 1 Ta (×2); C to 1 Si and 1 Ta; C to 2 Ta"}, "top": {"eV_against_the_top_on_the_structures_mesh": 0.0, "parting_C2–C3_Å": 2.32, "bonded": "C to 2 Si and 1 Ta (×2); C to 1 Si and 1 Ta; C to 2 Ta"}, "after": {"eV_against_the_top_on_the_structures_mesh": -0.05, "parting_C2–C3_Å": 2.65, "bonded": "C to 2 Si and 1 Ta (×2); C to 1 Si and 1 Ta; C to 2 Ta"}}, "at_the_top": {"bonds_to_the_slab_Å": {"C1–Si(s)": [1.87, 1.9], "C1–Ta(s)": [2.44], "C2–Si(s)": [1.8], "C2–Ta(s)": [2.32], "C3–Ta(s)": [2.2, 2.23], "C4–Si(s)": [1.85, 1.96], "C4–Ta(s)": [2.35]}, "own_bonds_Å": {"C1–C2": 1.34, "C3–C4": 1.39}, "bader_charge_e": -4.38, "bader_charges_e": {"C1": -1.35, "C2": -0.98, "C3": -0.64, "C4": -1.42}, "work_function_eV": {"clean": 4.94, "with_it": 4.86}, "d_band_centre_of_the_bonded_atoms_when_clean_eV": 0.59, "largest_move_of_a_slab_atom_Å": 0.55, "wavenumbers_cm-1": "324i 347 354 413 435 463 538 588 675 720 1214 1441", "structure_Å": "C1 0.00 0.00 0.31; C2 1.09 -0.78 0.33; C3 2.85 0.72 0.08; C4 2.00 1.80 0.21; Ta(s) 1.43 0.45 -1.61; Si(s) -1.43 -0.73 -0.65; Si(s) 0.04 1.90 0.30; Si(s) 2.22 -2.08 -0.16; Ta(s) 4.29 -0.53 -1.00; Si(s) 2.49 3.37 -0.65"}}, "run_times": ["a search for a fragment's poses with the learned potential PET-MAD (91 atoms): 906 s on 16 vCPUs (Intel Xeon).", "a search for a step's saddles with the learned potential PET-MAD (91 atoms): 503 s on 16 vCPUs (Intel Xeon).", "rev-vdW-DF2 search for a saddle and its ends in our DFT code, with the learned potential PET-MAD choosing the steps (91 atoms): 1,026 s on 16 vCPUs (Intel Xeon).", "rev-vdW-DF2 relaxation of a slab in our DFT code (87 atoms): 36 s on 16 vCPUs (AMD EPYC).", "rev-vdW-DF2 single point on a slab in our DFT code, with a search for lower electronic states, 3 runs (87 to 91 atoms): 24 to 1,347 s each on 16 vCPUs (AMD EPYC, Intel Xeon).", "r²SCAN+rVV10 single point on a slab in our DFT code, with a search for lower electronic states, 2 runs (87 to 91 atoms): 109 to 239 s each on 16 vCPUs (AMD EPYC).", "optB88-vdW single point on a slab in our DFT code, with a search for lower electronic states, 2 runs (87 to 91 atoms): 45 to 66 s each on 16 vCPUs (AMD EPYC).", "RPBE single point on a slab in our DFT code, with a search for lower electronic states, 2 runs (87 to 91 atoms): 39 to 63 s each on 16 vCPUs (AMD EPYC).", "searches for saddles and their ends with a learned potential, and not DFT (91 atoms): 22 s on one shared H100.", "rev-vdW-DF2 force constants of an adsorbate by finite differences in our DFT code (91 atoms): 479 s on 16 vCPUs (AMD EPYC)."]}